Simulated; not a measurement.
{"formula": "Sc12Fe6Sn", "space_group": "Im-3", "property": "pair of antisites", "of": {"defect": "Fe and Sc on each other's sites", "charge": 0}, "method": {"name": "r²SCAN supercell, relaxed in a fixed cell", "program": "dft", "known_error": "It wasn't checked against measurement; in our tests larger cells changed it by up to 0.52 eV, and may change it by more where the two atoms aren't neighbours or leave their sites."}, "notes": ["Two nearby atoms of unlike elements, from among Fe, Sc and Sn, were exchanged in a ferromagnetic supercell of 76 atoms that repeats every 12.9 Å, and all atoms were relaxed in the fixed cell.", "The values leave out spin–orbit coupling.", "The remaining notes are on the crystal's structure and ground state.", "r²SCAN puts the magnetic metals Cr, Fe and Co too low in energy beside many of their compounds, so one that has been made can seem unstable, most of all where that element is among its competing phases.", "r²SCAN can give a metal moments that are too large, or that the real one lacks, and can choose the wrong order."], "values": {"energy_to_exchange_two_nearby_atoms_eV": 2.22}, "structure": {"cell": {"a": 9.097}, "sites": [["Sc", "24g", 0, 0.1957, 0.2933], ["Fe", "12e", 0.1173, 0, 0.5], ["Sn", "2a", 0, 0, 0]], "relaxed_in": "r²SCAN", "starting_structure": "a calculated one from the Alexandria database"}, "ground_state": {"method": "r²SCAN", "program": "dft", "energy_above_hull_meV_per_atom": 95, "magnetic_order": "ferromagnetic"}, "notes_on_the_results": {"notes": ["The cheapest pair that stays exchanged is Fe–Sc (3.20 Å), whose exchange takes 2.22 eV.", "The mean distance to the atoms that were nearest to each site goes from 2.13 to 2.49 Å with Sc on Fe's site (1 Fe) and from 2.71 to 2.44 Å with Fe on Sc's site (3 Fe, which end at 2.33 to 2.50 Å). The distances that shorten by 0.4 Å or more, to under 3.6 Å, are 1 Fe–Sc from 3.64 to 2.75 Å, 1 Fe–Sc from 3.56 to 3.02 Å, 1 Fe–Sc from 3.64 to 3.19 Å and 2 Fe–Fe from 3.64 to 3.15 Å. In all, 1 Sc and 1 Fe move by 0.7 Å.", "The exchanged atoms' moments: Fe +2.8 μB, against +2.0 on its own site. Each is counted in a sphere whose size follows the atom's shortest bond, so part of a change can come from that. It changes the crystal's net moment by +1.56 μB.", "A learned potential (PET-OMat) gave DFT its first guesses, and found no other low minimum by pushing the atoms around this pair, leaving aside any in which it goes back. Also relaxed: Sc–Sn (3.21 Å), 0.49 eV higher; Fe–Sn (4.67 Å), 0.49 eV higher. Fe–Sc (2.80 Å) and Fe–Sc (2.54 Å) don't count, since on relaxing one of the two atoms goes back to its own site. But the exchange of Fe–Sc (2.80 Å) then leaves another defect, with an atom of Fe 3.2 Å from the nearest Fe site. That takes only about 0.8 eV, on the relaxation's k-points and with no further check, so the crystal may disorder more easily than its swap suggests."]}, "run_times": {"this_property": ["The learned potential PET-OMat, relaxations of a supercell with an antisite pair, 2 runs (76 atoms): 42 s (4 defect positions) and 42 s (1 defect position) on 16 vCPUs (AMD EPYC).", "r²SCAN relaxation in a fixed cell, 7 runs (76 atoms, 16 k-points, spin-polarised): from 4.5 min (5 steps) to 75 min (21 steps) on 16 vCPUs, summing to 2.0 h.", "r²SCAN single point, 15 runs (spin-polarised): from 35 s (19 atoms, 500 k-points) to 42 min (76 atoms, 5×5×5 k-mesh) on 16 vCPUs, summing to 2.7 h.", "r²SCAN single point (19 atoms, 4×4×4 k-mesh, spin-polarised): 46 s on 4 vCPUs (Intel Xeon).", "Together these used 76 vCPU-hours.", "Its runs, timed or not, include those on the perfect crystal."]}}